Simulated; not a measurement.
{"material": "amorphous SiO₂/largely crystalline HfO₂ with an oxide layer of 50% Ba and 50% Rb", "family": "dipole layers between amorphous silica and largely crystalline hafnia", "design": {"dopant": "Ba", "codopant": "Rb", "share": 50}, "added_cations_1e14_per_cm2": {"Ba": 3.63, "Rb": 3.63}, "method": "Learned potentials made this structure. NEP89 quenched the two films, and PET-MAD relaxed them, and then, with every mass set to 25 u, melted the middle of the stack at 5000 K, held it at 3200 K for 4.5 ps, cooled it to 1400 K in 9 ps and then to 100 K, and relaxed it. r²SCAN at 500 eV (PAW, Γ point, dipole correction) then relaxed it for up to 12 steps, towards 0.12 eV/Å. Atoms tagged 0 stayed where the potentials put them, and those tagged 2 moved as one body. The undoped stacks' and crystalline oxides' values were calculated beforehand in the DFT code, with the same PAW files. A threshold shift is the vacuum step of a blank, which is the same stack with a layer of HfO₂, less this stack's.", "check_against_measurements": "This method missed its check: for six elements, differences between mean shifts were 0.32 V off, where 0.25 was allowed and predicting no change gives 0.44. That supports a large change's direction, and not its size. The other quantities are unchecked. No measured shift was compared for Ba. No measured shift was compared for Rb.", "limits": "There is no silicon channel, gate metal or fixed charge, and the layer was put at the interface by hand. The potentials have no explicit long-range electrostatics. PET-MAD's energies favour large dipoles more than r²SCAN's do, so it probably exaggerates differences between layers. The slab's free faces can set its gap. The melt's height is fixed by an assumed volume for each oxide, which the added thickness mostly repeats.", "note": "This is one small glass. Its step scatters from glass to glass by 0.6 to 1.2 V, depending on the layer, so only the mean of many is a prediction. A state's shares are as the DFT code divides it among the atoms, and another division would give other shares.", "zero_of_the_shifts": "The blank only adds HfO₂ to HfO₂, which should shift nothing, yet its vacuum step lies 0.26 ± 0.05 V from that of the stack with no layer, for an unknown cause. So the zero of these shifts is unsure by about that much, and those from the blank were mostly more negative than the measured ones.", "threshold_shift_of_all_cells_V": {"mean": -1.64, "standard_error": 0.106, "cells": 126, "mean_from_the_stack_with_no_layer": -1.378}, "r2SCAN": {"vacuum_step_hafnia_less_silica_eV": 0.15, "slab_gap_eV": 3.341, "highest_filled_state_shares": {"O": 0.93, "Si": 0.0, "Hf": 0.04, "Ba": 0.03, "Rb": 0.0}, "lowest_empty_state_shares": {"O": 0.5, "Si": 0.06, "Hf": 0.02, "Ba": 0.22, "Rb": 0.2}, "threshold_shift_V": -2.008, "largest_force_left_eV_per_angstrom": 0.109, "dopants": {"Ba": {"effective_coordination_number": 4.63, "oxygen_bond_angstrom": 2.598, "share_of_its_oxygens_on_Si": 0.53, "share_of_its_oxygens_on_Hf": 0.47}, "Rb": {"effective_coordination_number": 3.94, "oxygen_bond_angstrom": 2.828, "share_of_its_oxygens_on_Si": 0.6, "share_of_its_oxygens_on_Hf": 0.4}}, "Si_O_Si_bridges": 45, "oxygens_on_one_Si": 6, "O_O_bonds": 0}, "structure_from_the_learned_potentials": {"cell_angstrom": [10.5, 10.5, 30.0], "elements": "O O Si O Si O O O O O Si Si O O O O O O O Si O O Si O O O O O Si O O O O Si O Si O Si O O Si O O O Si O O O Si O Si Si Si Si Si O O O O O O O O O Si Si Si Si O Si O Si Hf O O O Hf Hf O O O O O O Hf Hf O O O O O O O O O O O O O O O Hf Hf O O Hf Hf O O Hf Hf O O O Hf O O Hf Hf Hf O Hf O O O O O Hf O O Hf Hf O Hf O O O O Hf Hf O O Hf Hf Ba O Rb O Ba Ba Rb O O O O Rb Rb Ba", "tags": "00010011011110000011101100110101000001010110010010111111110011111000000011221221212122212111122122222211211112222122112211212112221121111212111211111111111111", "positions_angstrom": [[3.497, 2.172, 6.458], [4.709, 10.22, 8.785], [0.591, 2.062, 8.82], [7.49, 2.596, 9.548], [2.102, 1.363, 6.468], [1.678, 7.81, 5.36], [0.791, 2.032, 10.414], [3.749, 5.667, 10.385], [9.574, 1.588, 8.476], [8.64, 0.535, 10.715], [6.797, 3.984, 9.903], [9.188, 5.29, 11.585], [5.503, 3.811, 10.85], [1.025, 2.388, 5.802], [9.637, 4.157, 6.551], [4.038, 8.484, 6.012], [7.383, 0.137, 8.427], [5.687, 0.768, 6.618], [4.68, 8.08, 11.013], [4.078, 4.44, 11.401], [10.124, 6.006, 10.468], [10.448, 8.305, 9.093], [4.564, 1.008, 9.753], [7.786, 4.809, 10.923], [1.365, 6.654, 7.74], [8.922, 6.267, 8.171], [8.216, 7.774, 10.412], [2.309, 7.806, 10.022], [2.509, 8.99, 6.118], [8.929, 9.253, 12.541], [2.26, 10.498, 5.593], [3.094, 0.96, 10.345], [4.19, 7.248, 8.389], [8.236, 1.189, 9.295], [9.948, 6.637, 5.825], [6.011, 10.142, 7.759], [7.526, 5.428, 6.131], [3.839, 7.202, 9.966], [5.747, 3.474, 6.533], [4.887, 9.943, 12.943], [4.978, 2.168, 7.072], [9.83, 4.053, 12.355], [8.674, 3.318, 14.637], [4.911, 2.234, 8.715], [9.001, 5.64, 6.68], [6.594, 7.932, 12.689], [5.216, 6.1, 6.493], [1.629, 1.094, 8.016], [9.894, 2.946, 13.66], [0.963, 3.523, 8.18], [4.956, 8.335, 12.628], [9.391, 7.109, 9.466], [5.621, 0.849, 12.607], [2.183, 1.937, 11.298], [8.081, 7.92, 12.054], [4.266, 4.882, 12.898], [3.931, 7.682, 13.627], [0.798, 3.222, 14.354], [6.573, 4.87, 8.586], [2.074, 9.091, 7.671], [7.205, 0.666, 12.986], [5.626, 1.0, 10.968], [9.682, 1.404, 13.012], [2.038, 1.258, 12.694], [8.634, 0.39, 12.32], [6.244, 4.941, 6.978], [4.938, 7.596, 7.02], [1.471, 7.997, 8.666], [6.199, 8.6, 7.293], [1.042, 6.544, 6.142], [1.518, 5.007, 5.858], [0.704, 3.779, 6.577], [9.911, 9.013, 20.494], [2.898, 5.186, 18.991], [6.364, 6.537, 22.825], [9.864, 4.014, 22.635], [6.317, 3.756, 20.471], [8.114, 5.422, 23.117], [8.11, 9.301, 24.571], [8.104, 10.414, 21.003], [6.364, 4.013, 22.633], [8.131, 7.898, 20.914], [2.864, 6.537, 22.826], [1.062, 10.426, 20.939], [4.613, 5.423, 23.117], [1.112, 0.174, 23.103], [8.117, 6.862, 24.637], [8.113, 2.648, 20.874], [9.863, 1.294, 22.817], [6.54, 2.366, 18.907], [6.534, 7.64, 18.943], [1.31, 1.727, 17.183], [9.666, 2.41, 18.885], [4.611, 9.302, 24.575], [4.614, 6.861, 24.64], [1.064, 5.161, 20.944], [6.361, 9.265, 22.621], [4.612, 4.048, 24.586], [9.864, 6.54, 22.815], [4.612, 1.606, 24.632], [9.864, 9.268, 22.619], [6.364, 8.012, 24.207], [4.654, 6.484, 19.056], [4.686, 10.421, 20.918], [2.864, 9.263, 22.621], [8.13, 6.477, 19.5], [9.885, 3.771, 20.489], [4.387, 2.711, 20.1], [1.288, 2.705, 20.21], [1.112, 5.422, 23.116], [9.864, 8.01, 24.202], [1.114, 4.048, 24.588], [1.113, 1.606, 24.634], [4.659, 5.13, 20.983], [2.864, 8.011, 24.208], [2.863, 1.289, 22.815], [9.767, 5.108, 19.003], [4.784, 1.054, 18.921], [9.864, 2.756, 24.215], [6.363, 2.755, 24.213], [4.564, 1.309, 17.043], [0.966, 1.106, 18.971], [8.112, 4.048, 24.589], [6.44, 5.128, 19.034], [2.862, 4.013, 22.632], [2.842, 7.769, 18.787], [4.777, 6.546, 17.104], [4.612, 0.173, 23.101], [1.109, 6.861, 24.637], [6.363, 1.289, 22.819], [8.119, 1.198, 19.458], [2.863, 3.982, 20.544], [8.113, 1.606, 24.635], [2.856, 9.112, 20.434], [1.139, 7.927, 20.609], [8.125, 5.137, 21.019], [4.601, 7.922, 20.584], [1.112, 9.301, 24.574], [1.096, 6.48, 19.034], [8.113, 0.176, 23.102], [6.489, 10.33, 18.92], [9.747, 7.615, 18.939], [6.345, 9.013, 20.512], [2.863, 2.755, 24.211], [10.41, 3.857, 16.753], [5.084, 2.069, 13.452], [6.715, 8.919, 16.517], [8.791, 6.526, 12.623], [2.861, 1.702, 15.068], [6.558, 4.148, 13.448], [5.69, 3.836, 16.784], [2.84, 3.422, 11.216], [9.772, 10.38, 18.948], [2.847, 0.108, 19.014], [1.096, 6.263, 17.068], [1.74, 5.619, 13.251], [1.359, 9.308, 12.082], [2.925, 7.726, 16.218]]}, "structure_after_r2SCAN": {"cell_angstrom": [10.5, 10.5, 30.0], "elements": "O O Si O Si O O O O O Si Si O O O O O O O Si O O Si O O O O O Si O O O O Si O Si O Si O O Si O O O Si O O O Si O Si Si Si Si Si O O O O O O O O O Si Si Si Si O Si O Si Hf O O O Hf Hf O O O O O O Hf Hf O O O O O O O O O O O O O O O Hf Hf O O Hf Hf O O Hf Hf O O O Hf O O Hf Hf Hf O Hf O O O O O Hf O O Hf Hf O Hf O O O O Hf Hf O O Hf Hf Ba O Rb O Ba Ba Rb O O O O Rb Rb Ba", "tags": "00010011011110000011101100110101000001010110010010111111110011111000000011221221212122212111122122222211211112222122112211212112221121111212111211111111111111", "positions_angstrom": [[3.497, 2.172, 6.458], [4.709, 10.22, 8.785], [0.591, 2.062, 8.82], [7.488, 2.594, 9.543], [2.102, 1.363, 6.468], [1.678, 7.81, 5.36], [0.803, 2.038, 10.409], [3.737, 5.669, 10.394], [9.574, 1.588, 8.476], [8.645, 0.508, 10.693], [6.805, 3.987, 9.911], [9.223, 5.266, 11.581], [5.508, 3.834, 10.848], [1.025, 2.388, 5.802], [9.637, 4.157, 6.551], [4.038, 8.484, 6.012], [7.383, 0.137, 8.427], [5.687, 0.768, 6.618], [4.724, 8.084, 10.968], [4.076, 4.442, 11.408], [10.142, 5.997, 10.453], [10.448, 8.305, 9.093], [4.57, 1.008, 9.754], [7.821, 4.787, 10.916], [1.365, 6.654, 7.74], [8.922, 6.267, 8.171], [8.213, 7.752, 10.404], [2.316, 7.818, 10.019], [2.509, 8.99, 6.118], [8.963, 9.223, 12.526], [2.26, 10.498, 5.593], [3.099, 0.956, 10.327], [4.19, 7.248, 8.389], [8.236, 1.189, 9.295], [9.948, 6.637, 5.825], [6.011, 10.142, 7.759], [7.526, 5.428, 6.131], [3.839, 7.199, 9.966], [5.747, 3.474, 6.533], [4.915, 9.935, 12.902], [4.978, 2.168, 7.072], [9.89, 4.043, 12.344], [8.705, 3.276, 14.586], [4.911, 2.234, 8.715], [9.001, 5.64, 6.68], [6.61, 7.909, 12.666], [5.216, 6.1, 6.493], [1.629, 1.094, 8.016], [9.938, 2.9, 13.633], [0.963, 3.523, 8.18], [4.98, 8.332, 12.586], [9.4, 7.102, 9.471], [5.657, 0.844, 12.591], [2.192, 1.918, 11.298], [8.102, 7.898, 12.046], [4.274, 4.879, 12.903], [3.909, 7.685, 13.538], [0.85, 3.127, 14.32], [6.573, 4.87, 8.586], [2.074, 9.091, 7.671], [7.238, 0.645, 12.95], [5.643, 1.008, 10.953], [9.722, 1.367, 12.972], [2.068, 1.207, 12.677], [8.667, 0.36, 12.297], [6.244, 4.941, 6.978], [4.938, 7.596, 7.02], [1.471, 7.997, 8.666], [6.199, 8.6, 7.293], [1.042, 6.544, 6.142], [1.518, 5.007, 5.858], [0.704, 3.779, 6.577], [10.096, 8.892, 20.442], [3.098, 5.051, 18.918], [6.559, 6.404, 22.769], [10.059, 3.88, 22.579], [6.515, 3.644, 20.41], [8.308, 5.288, 23.061], [8.304, 9.167, 24.515], [8.302, 10.273, 20.942], [6.558, 3.879, 22.577], [8.321, 7.759, 20.858], [3.058, 6.403, 22.771], [1.247, 10.302, 20.874], [4.808, 5.289, 23.061], [1.307, 0.041, 23.047], [8.311, 6.728, 24.581], [8.296, 2.514, 20.829], [10.057, 1.16, 22.761], [6.723, 2.238, 18.857], [6.715, 7.518, 18.892], [1.496, 1.66, 17.16], [9.86, 2.291, 18.857], [4.806, 9.168, 24.519], [4.808, 6.728, 24.584], [1.261, 5.045, 20.873], [6.555, 9.131, 22.566], [4.806, 3.914, 24.53], [10.058, 6.406, 22.759], [4.806, 1.472, 24.576], [10.058, 9.134, 22.564], [6.559, 7.878, 24.152], [4.832, 6.37, 19.018], [4.879, 10.301, 20.844], [3.058, 9.129, 22.565], [8.317, 6.363, 19.442], [10.069, 3.649, 20.45], [4.56, 2.605, 19.986], [1.48, 2.591, 20.171], [1.307, 5.288, 23.06], [10.058, 7.876, 24.146], [1.309, 3.915, 24.532], [1.307, 1.472, 24.578], [4.856, 5.01, 20.908], [3.058, 7.877, 24.152], [3.057, 1.155, 22.76], [9.963, 4.989, 18.959], [4.972, 0.908, 18.888], [10.058, 2.622, 24.159], [6.558, 2.621, 24.157], [4.769, 1.048, 16.975], [1.151, 0.993, 18.949], [8.306, 3.914, 24.534], [6.628, 4.999, 18.947], [3.056, 3.879, 22.576], [3.025, 7.643, 18.752], [4.929, 6.467, 17.043], [4.806, 0.039, 23.045], [1.303, 6.727, 24.581], [6.557, 1.156, 22.763], [8.306, 1.075, 19.418], [3.058, 3.858, 20.491], [8.307, 1.472, 24.58], [3.039, 8.994, 20.393], [1.327, 7.8, 20.565], [8.301, 5.0, 20.944], [4.788, 7.801, 20.534], [1.306, 9.167, 24.518], [1.285, 6.35, 19.016], [8.308, 0.042, 23.046], [6.684, 10.206, 18.88], [9.946, 7.496, 18.888], [6.54, 8.884, 20.467], [3.058, 2.621, 24.155], [10.509, 3.746, 16.747], [5.131, 2.066, 13.432], [6.692, 8.893, 16.506], [8.812, 6.507, 12.614], [2.967, 1.582, 15.099], [6.578, 4.166, 13.481], [5.723, 3.682, 16.797], [2.859, 3.402, 11.222], [9.97, 10.263, 18.891], [3.026, -0.016, 18.966], [1.284, 6.13, 17.024], [1.769, 5.566, 13.484], [1.531, 9.203, 12.316], [3.05, 7.689, 16.238]]}, "run_times": ["melt and quench of 2 cells with the learned potential PET-MAD, 64 runs (158 atoms): 2,030 to 7,822 s each on 4 vCPUs (AMD EPYC, Intel Xeon).", "r²SCAN relaxation, 126 runs (158 atoms): 132 to 1,208 s each on 16 vCPUs (AMD EPYC, Intel Xeon).", "HSE06 single point, 4 runs (158 atoms): 403 to 913 s each on 16 vCPUs (AMD EPYC, Intel Xeon)."]}